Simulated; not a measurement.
{"material": "amorphous SiO₂/largely crystalline HfO₂ with an oxide layer of 50% Dy and 50% Ti", "family": "dipole layers between amorphous silica and largely crystalline hafnia", "design": {"dopant": "Dy", "codopant": "Ti", "share": 50}, "added_cations_1e14_per_cm2": {"Dy": 3.63, "Ti": 3.63}, "method": "Learned potentials made this structure. NEP89 quenched the two films, and PET-MAD relaxed them, and then, with every mass set to 25 u, melted the middle of the stack at 5000 K, held it at 3200 K for 4.5 ps, cooled it to 1400 K in 9 ps and then to 100 K, and relaxed it. r²SCAN in our DFT code at 500 eV (PAW, Γ point, dipole correction) then relaxed it for up to 12 steps, towards 0.12 eV/Å. Atoms tagged 0 stayed where the potentials put them, and those tagged 2 moved as one body. The undoped stacks' and crystalline oxides' values were calculated beforehand in our DFT code, with the same PAW files. A threshold shift is the vacuum step of a blank, which is the same stack with a layer of HfO₂, less this stack's. The learned potential is poor for open 4f shells, so it melted Y in place of Dy, and only the DFT relaxation tells the two apart. There Dy is trivalent, with its 4f electrons held in the core, so their levels are left out of the gap.", "check_against_measurements": "This method missed its check: for six elements, differences between mean shifts were 0.32 V off, where 0.25 was allowed and predicting no change gives 0.44. That supports a large change's direction, and not its size. The other quantities are unchecked. Measured with Dy alone, in other stacks: about −0.25 V from a 1 nm cap, of which an unknown share reached the interface (Van Elshocht et al., Journal of Vacuum Science and Technology B 27, 209, 2009). Measured with Ti alone, in other stacks: about +0.25 V for 1 nm of its oxide (Maeng et al., Applied Physics Letters 96, 082905, 2010).", "limits": "There is no silicon channel, gate metal or fixed charge, and the layer was put at the interface by hand. The potentials have no explicit long-range electrostatics. PET-MAD's energies favour large dipoles more than r²SCAN's do, so it probably exaggerates differences between layers. The slab's free faces can set its gap. The melt's height is fixed by an assumed volume for each oxide, which the added thickness mostly repeats.", "note": "This is one small glass. Its step scatters from glass to glass by 0.6 to 1.2 V, depending on the layer, so only the mean of many is a prediction. A state's shares are as our DFT code divides it among the atoms, and another division would give other shares.", "caution": "Some of these results are doubtful; see the notes after them.", "zero_of_the_shifts": "The blank only adds HfO₂ to HfO₂, which should shift nothing, yet its vacuum step lies 0.26 ± 0.05 V from that of the stack with no layer, for an unknown cause. So the zero of these shifts is unsure by about that much, and those from the blank were mostly more negative than the measured ones. This layer's mean shift is negative from the blank and positive from the stack with no layer, so the calculation doesn't show which way it moves a threshold.", "threshold_shift_of_all_cells_V": {"mean": -0.219, "standard_error": 0.068, "cells": 127, "mean_from_the_stack_with_no_layer": 0.053}, "r2SCAN": {"vacuum_step_hafnia_less_silica_eV": -1.388, "slab_gap_eV": 3.417, "highest_filled_state_shares": {"O": 0.96, "Si": 0.01, "Hf": 0.01, "Dy": 0.0, "Ti": 0.01}, "lowest_empty_state_shares": {"O": 0.2, "Si": 0.0, "Hf": 0.04, "Dy": 0.0, "Ti": 0.75}, "threshold_shift_V": 0.243, "largest_force_left_eV_per_angstrom": 0.102, "dopants": {"Dy": {"effective_coordination_number": 5.07, "oxygen_bond_angstrom": 2.257, "share_of_its_oxygens_on_Si": 0.24, "share_of_its_oxygens_on_Hf": 0.76}, "Ti": {"effective_coordination_number": 4.51, "oxygen_bond_angstrom": 1.88, "share_of_its_oxygens_on_Si": 0.11, "share_of_its_oxygens_on_Hf": 0.78}}, "Si_O_Si_bridges": 42, "oxygens_on_one_Si": 12, "O_O_bonds": 0}, "structure_from_the_learned_potentials": {"cell_angstrom": [10.5, 10.5, 29.0], "elements": "O O O O O O O O O Si O O Si Si O Si Si Si O O O O O O O Si O O O O O Si O O O O O O O O O O Si Si Si O Si O O O Si O O O Si Si O O Si Si Si O Si O Si Si O O Si O Si Si O Hf O O Hf Hf Hf O O Hf Hf O O O O Hf O O O O Hf Hf Hf Hf Hf O O O O Hf Hf O O O Hf O Hf O O O Hf Hf O O Hf O O Hf O Hf O O O Hf Hf O O O O O O Hf O O O O O O O O O O Dy Ti O O O Ti O Ti Ti O O O O Dy O O Dy O O O O Dy", "tags": "0110111011010100010100100010011100100001110011011111110100010000010011112111221212211112112211111122211222221222112122222212122111112212221211111111111111111111111111", "positions_angstrom": [[2.528, 2.356, 7.84], [2.674, 7.988, 11.138], [9.851, 0.568, 10.775], [9.384, 2.866, 5.567], [2.906, 2.777, 12.173], [0.601, 4.243, 11.659], [3.383, 8.766, 13.665], [5.701, 1.542, 8.225], [4.683, 1.684, 10.693], [2.395, 8.525, 9.63], [9.777, 0.232, 5.836], [10.178, 6.651, 11.995], [1.121, 2.605, 8.614], [9.824, 0.997, 12.36], [4.651, 5.591, 5.297], [5.046, 5.304, 8.451], [5.757, 1.38, 6.612], [9.938, 9.761, 9.831], [10.267, 6.33, 7.652], [8.704, 2.152, 12.394], [6.161, 8.542, 7.954], [0.676, 4.146, 8.457], [6.047, 4.506, 14.536], [8.3, 8.687, 6.285], [2.06, 7.514, 8.438], [2.782, 2.344, 6.221], [2.913, 0.051, 11.712], [6.246, 7.569, 5.512], [6.214, 5.723, 7.42], [8.826, 8.859, 10.704], [1.015, 9.388, 9.802], [9.762, 5.186, 11.492], [2.756, 3.814, 5.533], [6.211, 10.37, 6.138], [7.108, 2.391, 10.289], [10.495, 1.789, 7.772], [9.468, 9.701, 8.291], [2.093, 6.323, 6.128], [4.251, 1.66, 5.999], [3.857, 9.117, 9.174], [1.346, 2.236, 10.142], [7.548, 8.398, 12.814], [6.706, 8.83, 6.458], [8.045, 3.649, 6.153], [2.544, 9.086, 12.336], [6.823, 5.653, 16.802], [3.29, 5.213, 6.116], [7.592, 8.955, 16.658], [0.688, 1.778, 12.666], [4.852, 6.652, 9.344], [3.8, 1.39, 12.048], [5.34, 3.988, 9.336], [6.104, 8.617, 10.545], [7.027, 0.237, 11.735], [1.117, 7.121, 7.166], [5.683, 5.728, 15.575], [1.428, 1.684, 5.572], [7.371, 4.934, 5.325], [9.78, 4.975, 8.419], [1.377, 2.84, 11.649], [6.162, 5.963, 5.814], [6.855, 2.518, 6.177], [9.676, 9.382, 6.72], [8.59, 4.231, 7.593], [10.389, 1.69, 6.14], [5.236, 8.235, 9.237], [3.717, 4.89, 7.646], [0.492, 8.458, 6.475], [7.22, 1.863, 11.808], [9.314, 5.254, 9.92], [5.641, 2.415, 9.595], [7.316, 9.176, 11.426], [3.62, 9.094, 23.703], [3.709, 3.907, 17.344], [6.923, 2.638, 19.591], [1.842, 0.25, 18.113], [1.871, 2.693, 23.273], [1.872, 7.942, 23.27], [8.278, 7.038, 15.988], [7.123, 6.653, 23.639], [3.787, 2.564, 19.108], [3.62, 5.278, 22.172], [5.371, 7.941, 23.271], [0.242, 2.868, 19.521], [5.437, 10.272, 18.203], [3.58, 5.519, 20.214], [9.147, 8.712, 19.107], [0.125, 0.028, 22.172], [0.071, 0.365, 19.976], [1.883, 2.751, 17.443], [0.119, 3.844, 23.696], [5.37, 9.408, 21.883], [1.89, 1.73, 19.45], [5.367, 1.326, 19.574], [5.354, 6.433, 19.605], [9.604, 8.24, 12.958], [5.594, 2.28, 14.798], [7.267, 5.441, 19.931], [0.122, 6.654, 23.639], [3.623, 1.404, 23.645], [1.872, 4.158, 21.881], [8.798, 6.791, 19.519], [3.455, 9.483, 18.276], [8.874, 9.412, 21.879], [1.874, 1.431, 21.691], [8.875, 6.683, 21.685], [8.871, 2.691, 23.266], [0.122, 9.096, 23.697], [8.924, 1.83, 19.514], [7.118, 3.842, 23.692], [5.368, 1.429, 21.685], [7.122, 1.402, 23.636], [6.923, 3.957, 18.003], [2.026, 6.546, 19.486], [5.371, 6.68, 21.687], [6.359, 0.47, 15.245], [5.37, 2.692, 23.266], [8.871, 4.161, 21.878], [8.877, 1.432, 21.683], [0.121, 5.277, 22.171], [1.874, 6.68, 21.687], [7.122, 0.026, 22.17], [0.105, 5.828, 19.919], [3.621, 3.845, 23.698], [10.345, 9.608, 16.684], [7.12, 5.278, 22.17], [3.621, 0.027, 22.176], [9.778, 7.869, 14.858], [3.474, 9.244, 16.307], [5.143, 4.811, 18.534], [1.13, 0.841, 15.181], [3.598, 0.177, 20.062], [1.874, 9.406, 21.879], [8.873, 7.944, 23.267], [7.163, 0.148, 20.069], [3.621, 6.653, 23.642], [0.122, 1.403, 23.642], [5.369, 4.159, 21.876], [6.826, 7.839, 19.122], [7.122, 9.094, 23.696], [5.669, 2.851, 16.947], [2.161, 5.296, 17.973], [7.879, 2.59, 15.082], [9.249, 6.291, 17.602], [0.176, 4.316, 17.598], [7.338, 9.511, 18.446], [0.533, 3.722, 15.489], [8.478, 4.671, 12.296], [8.609, 0.563, 17.974], [0.164, 9.649, 18.416], [4.213, 5.497, 16.122], [7.858, 4.056, 13.933], [1.741, 2.459, 15.551], [8.79, 3.284, 17.983], [6.36, 2.703, 12.882], [1.016, 9.053, 12.916], [1.467, 8.335, 18.679], [1.47, 9.284, 15.198], [9.391, 10.393, 13.463], [4.48, 1.06, 13.48], [8.555, 0.482, 15.682], [6.144, 7.206, 15.058], [3.905, 7.699, 19.015], [3.606, 2.856, 15.464], [8.549, 5.428, 14.834], [5.154, 9.204, 14.847]]}, "structure_after_r2SCAN": {"cell_angstrom": [10.5, 10.5, 29.0], "elements": "O O O O O O O O O Si O O Si Si O Si Si Si O O O O O O O Si O O O O O Si O O O O O O O O O O Si Si Si O Si O O O Si O O O Si Si O O Si Si Si O Si O Si Si O O Si O Si Si O Hf O O Hf Hf Hf O O Hf Hf O O O O Hf O O O O Hf Hf Hf Hf Hf O O O O Hf Hf O O O Hf O Hf O O O Hf Hf O O Hf O O Hf O Hf O O O Hf Hf O O O O O O Hf O O O O O O O O O O Dy Ti O O O Ti O Ti Ti O O O O Dy O O Dy O O O O Dy", "tags": "0110111011010100010100100010011100100001110011011111110100010000010011112111221212211112112211111122211222221222112122222212122111112212221211111111111111111111111111", "positions_angstrom": [[2.528, 2.356, 7.84], [2.708, 7.965, 11.1], [9.902, 0.558, 10.753], [9.384, 2.866, 5.567], [2.973, 2.754, 12.155], [0.69, 4.266, 11.649], [3.578, 8.685, 13.563], [5.701, 1.542, 8.225], [4.758, 1.683, 10.692], [2.426, 8.529, 9.608], [9.777, 0.232, 5.836], [10.25, 6.679, 11.946], [1.121, 2.605, 8.614], [9.902, 1.008, 12.325], [4.651, 5.591, 5.297], [5.046, 5.304, 8.451], [5.757, 1.38, 6.612], [9.982, 9.754, 9.813], [10.267, 6.33, 7.652], [8.783, 2.162, 12.327], [6.161, 8.542, 7.954], [0.676, 4.146, 8.457], [6.267, 4.385, 14.582], [8.3, 8.687, 6.285], [2.06, 7.514, 8.438], [2.782, 2.344, 6.221], [2.989, 0.03, 11.69], [6.246, 7.569, 5.512], [6.214, 5.723, 7.42], [8.884, 8.842, 10.689], [1.062, 9.413, 9.773], [9.844, 5.199, 11.478], [2.756, 3.814, 5.533], [6.211, 10.37, 6.138], [7.17, 2.412, 10.235], [10.495, 1.789, 7.772], [9.468, 9.701, 8.291], [2.093, 6.323, 6.128], [4.251, 1.66, 5.999], [3.888, 9.122, 9.162], [1.369, 2.236, 10.138], [7.614, 8.444, 12.826], [6.706, 8.83, 6.458], [8.045, 3.649, 6.153], [2.658, 9.056, 12.307], [7.013, 5.586, 16.83], [3.29, 5.213, 6.116], [7.806, 8.841, 16.597], [0.751, 1.791, 12.654], [4.857, 6.65, 9.347], [3.872, 1.369, 12.034], [5.352, 3.99, 9.334], [6.148, 8.593, 10.551], [7.114, 0.238, 11.657], [1.117, 7.121, 7.166], [5.897, 5.63, 15.584], [1.428, 1.684, 5.572], [7.371, 4.934, 5.325], [9.78, 4.975, 8.419], [1.444, 2.848, 11.639], [6.162, 5.963, 5.814], [6.855, 2.518, 6.177], [9.676, 9.382, 6.72], [8.59, 4.231, 7.593], [10.389, 1.69, 6.14], [5.259, 8.228, 9.246], [3.717, 4.89, 7.646], [0.492, 8.458, 6.475], [7.299, 1.86, 11.744], [9.341, 5.252, 9.926], [5.682, 2.424, 9.582], [7.38, 9.165, 11.404], [3.884, 8.987, 23.608], [3.938, 3.811, 17.325], [7.182, 2.521, 19.54], [2.122, 0.111, 18.013], [2.135, 2.586, 23.178], [2.136, 7.835, 23.176], [8.482, 6.911, 15.967], [7.387, 6.546, 23.544], [4.017, 2.448, 19.078], [3.884, 5.171, 22.078], [5.635, 7.834, 23.176], [0.488, 2.735, 19.422], [5.703, 10.153, 18.132], [3.83, 5.42, 20.122], [9.425, 8.583, 19.007], [0.389, -0.078, 22.077], [0.332, 0.232, 19.868], [2.142, 2.607, 17.382], [0.383, 3.737, 23.602], [5.634, 9.302, 21.788], [2.137, 1.59, 19.361], [5.613, 1.222, 19.474], [5.612, 6.309, 19.51], [9.719, 8.264, 12.932], [5.77, 2.173, 14.756], [7.527, 5.315, 19.844], [0.386, 6.548, 23.544], [3.887, 1.297, 23.55], [2.136, 4.051, 21.786], [9.062, 6.669, 19.438], [3.74, 9.351, 18.172], [9.138, 9.306, 21.784], [2.138, 1.324, 21.596], [9.139, 6.576, 21.59], [9.135, 2.584, 23.171], [0.386, 8.989, 23.602], [9.17, 1.699, 19.428], [7.382, 3.735, 23.597], [5.632, 1.323, 21.59], [7.386, 1.296, 23.541], [7.172, 3.823, 17.956], [2.276, 6.435, 19.389], [5.635, 6.574, 21.593], [6.507, 0.342, 15.166], [5.634, 2.585, 23.171], [9.135, 4.054, 21.783], [9.141, 1.326, 21.588], [0.385, 5.17, 22.076], [2.138, 6.573, 21.593], [7.386, -0.081, 22.075], [0.368, 5.712, 19.849], [3.885, 3.738, 23.604], [10.589, 9.577, 16.572], [7.384, 5.171, 22.076], [3.885, -0.08, 22.082], [9.888, 7.79, 14.789], [3.791, 9.066, 16.217], [5.388, 4.642, 18.512], [1.659, 0.652, 15.026], [3.865, 0.049, 19.968], [2.138, 9.299, 21.784], [9.137, 7.838, 23.172], [7.419, 0.031, 19.986], [3.885, 6.546, 23.548], [0.386, 1.296, 23.548], [5.633, 4.052, 21.782], [7.105, 7.715, 19.076], [7.386, 8.987, 23.601], [5.9, 2.688, 16.939], [2.382, 5.162, 17.904], [8.059, 2.434, 15.02], [9.512, 6.149, 17.533], [0.404, 4.157, 17.5], [7.587, 9.386, 18.392], [0.726, 3.484, 15.427], [8.587, 4.68, 12.316], [8.817, 0.439, 17.893], [0.434, 9.525, 18.301], [4.426, 5.433, 16.133], [8.06, 3.947, 13.938], [2.035, 2.307, 15.495], [9.027, 3.131, 17.893], [6.459, 2.667, 12.847], [1.155, 9.0, 12.949], [1.732, 8.186, 18.48], [1.76, 9.092, 15.186], [9.504, 10.399, 13.429], [4.594, 1.033, 13.436], [8.673, 0.338, 15.624], [6.386, 7.066, 14.999], [4.164, 7.574, 18.924], [3.854, 2.832, 15.428], [8.8, 5.244, 14.903], [5.405, 9.041, 14.694]]}, "notes_on_the_results": {"known_limit": "Where our DFT code holds a lanthanide's 4f shell in the core, it uses pslibrary's PAW files with an added f projector. That projector was set by agreement with VASP, so a repeat in VASP isn't wholly independent. "}, "run_times": ["melt and quench of 2 cells with the learned potential PET-MAD, 64 runs (166 atoms): 2,446 to 5,198 s each on 4 vCPUs (AMD EPYC, Intel Xeon).", "r²SCAN relaxation in our DFT code, 127 runs (166 atoms): 114 to 1,018 s each on 16 vCPUs (AMD EPYC, Intel Xeon).", "HSE06 single point in our DFT code, 4 runs (166 atoms): 541 to 1,932 s each on 16 vCPUs (AMD EPYC, Intel Xeon)."]}